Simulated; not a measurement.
{"formula": "TaSbO5", "space_group": "C2/c", "property": "orbital make-up of the electronic states", "method": {"name": "r²SCAN, with Löwdin's projections of the states", "program": "our DFT code", "known_error": "In our tests on 61 crystals, our DFT code and VASP agreed within 0.05 eV on a centre and 1 point on a share nine times in ten, but another choice of orbitals often changes a share by 10 to 60% of itself, and typically moves a centre by 0.1 eV, or by 0.3 for an early metal's d and 0.7 for a metal's p."}, "notes": ["Our DFT code projects the states on free atoms' orbitals, made orthogonal by Löwdin's method, and our own script averages over energy, so counts and shares are approximate.", "A shell's centre is the mean energy of the middle 80% of its filled states, over all its element's atoms, and its marks are the means around their 10% and 90% points. Its count includes its share of the bonds, so a formally empty shell has one too.", "What a shell has below the lowest energy that is counted, as in the 2s bands of N, O and F, is left out, so its count can be short.", "Energies are from the valence-band top, and states are counted down to −12 eV, or −17 for Sb 5s. A shell may have gaps between its marks, so its centre is a mean and needn't be a level. Weight in a distant band can pull a mark far out, and the centre too.", "The shares of the highest filled and the lowest empty state are means over any states that are degenerate with them. Those within 0.3 eV can differ, since a flatter band nearby can outweigh that state.", "The rest of the states lies in shells that aren't named, such as most elements' outer s, or in no orbital, as between the atoms. Most metals' empty p shells aren't projected on, so their neighbours' counts and shares take in part of that weight.", "These states are calculated without spin–orbit coupling, which would split Sb 5p and Ta 5d.", "The remaining notes are on the crystal's structure and ground state.", "In a wide-gap oxide of Ti, V, Nb, Ta, Mo or W, the gap in r²SCAN is typically 0 to 15% below the measured edge of absorption, by our tests."], "caution": "The crystal's structure or ground state is in some doubt; see the notes after the results.", "values": {"filled_shells": {"Ta 5d": {"electrons_per_atom": 2.3, "centre_eV": -4.05, "lower_mark_eV": -6.5, "upper_mark_eV": -2.1}, "Sb 5s": {"electrons_per_atom": 0.6, "centre_eV": -8.8, "lower_mark_eV": -9.7, "upper_mark_eV": -5.9}, "Sb 5p": {"electrons_per_atom": 1.0, "centre_eV": -5.48, "lower_mark_eV": -7.2, "upper_mark_eV": -2.8}, "O 2p": {"electrons_per_atom": 5.0, "centre_eV": -2.92, "lower_mark_eV": -6.3, "upper_mark_eV": -0.8}}, "shares_within_0.3_eV_of_the_valence_band_top_percent": {"O 2p": 98, "Ta 5d": 1, "the rest": 1}, "shares_within_0.3_eV_of_the_conduction_band_bottom_percent": {"Ta 5d": 47, "Sb 5s": 24, "O 2p": 12, "Sb 5p": 1, "the rest": 16}, "shares_of_the_highest_filled_state_percent": {"O 2p": 99, "Ta 5d": 1}, "shares_of_the_lowest_empty_state_percent": {"Ta 5d": 46, "Sb 5s": 25, "O 2p": 10, "Sb 5p": 1, "the rest": 18}}, "structure": {"cell": {"a": 8.423, "b": 6.19, "c": 7.207, "beta": 115}, "sites": [["Ta", "4e", 0, 0.4673, 0.25], ["Sb", "4a", 0, 0, 0], ["O", "4e", 0, 0.1252, 0.25], ["O", "8f", 0.0129, 0.313, 0.9568], ["O", "8f", 0.2483, 0.4683, 0.3666]], "relaxed_in": "r²SCAN", "starting_structure": "a calculated one from the Alexandria database"}, "ground_state": {"method": "r²SCAN", "program": "our DFT code", "energy_above_hull_meV_per_atom": 13, "magnetic_order": "none"}, "notes_on_the_results": {"notes": ["The remaining notes are on the crystal's structure and ground state.", "The crystal lies 13 meV per atom above another structure of this formula, one from our own calculations in space group Cc."]}, "run_times": {"this_property": ["Our DFT code, r²SCAN single point with density of states (14 atoms, 100 k-points, 1,296-point k-mesh for the density of states): 23 s on 16 vCPUs (AMD EPYC)."]}}